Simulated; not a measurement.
{"material": "amorphous SiO₂/largely crystalline HfO₂ with an oxide layer of 75% Dy and 25% Rb", "family": "dipole layers between amorphous silica and largely crystalline hafnia", "design": {"dopant": "Rb", "codopant": "Dy", "share": 75}, "added_cations_1e14_per_cm2": {"Dy": 5.44, "Rb": 1.81}, "method": "Learned potentials made this structure. NEP89 quenched the two films, and PET-MAD relaxed them, and then, with every mass set to 25 u, melted the middle of the stack at 5000 K, held it at 3200 K for 4.5 ps, cooled it to 1400 K in 9 ps and then to 100 K, and relaxed it. r²SCAN in our DFT code at 500 eV (PAW, Γ point, dipole correction) then relaxed it for up to 12 steps, towards 0.12 eV/Å. Atoms tagged 0 stayed where the potentials put them, and those tagged 2 moved as one body. The undoped stacks' and crystalline oxides' values were calculated beforehand in our DFT code, with the same PAW files. A threshold shift is the vacuum step of a blank, which is the same stack with a layer of HfO₂, less this stack's. The learned potential is poor for open 4f shells, so it melted Y in place of Dy, and only the DFT relaxation tells the two apart. There Dy is trivalent, with its 4f electrons held in the core, so their levels are left out of the gap.", "check_against_measurements": "This method missed its check: for six elements, differences between mean shifts were 0.32 V off, where 0.25 was allowed and predicting no change gives 0.44. That supports a large change's direction, and not its size. The other quantities are unchecked. Measured with Dy alone, in other stacks: about −0.25 V from a 1 nm cap, of which an unknown share reached the interface (Van Elshocht et al., Journal of Vacuum Science and Technology B 27, 209, 2009). No measured shift was compared for Rb.", "limits": "There is no silicon channel, gate metal or fixed charge, and the layer was put at the interface by hand. The potentials have no explicit long-range electrostatics. PET-MAD's energies favour large dipoles more than r²SCAN's do, so it probably exaggerates differences between layers. The slab's free faces can set its gap. The melt's height is fixed by an assumed volume for each oxide, which the added thickness mostly repeats.", "note": "This is one small glass. Its step scatters from glass to glass by 0.6 to 1.2 V, depending on the layer, so only the mean of many is a prediction. A state's shares are as our DFT code divides it among the atoms, and another division would give other shares.", "caution": "Some of these results are doubtful; see the notes after them.", "zero_of_the_shifts": "The blank only adds HfO₂ to HfO₂, which should shift nothing, yet its vacuum step lies 0.26 ± 0.05 V from that of the stack with no layer, for an unknown cause. So the zero of these shifts is unsure by about that much, and those from the blank were mostly more negative than the measured ones.", "threshold_shift_of_all_cells_V": {"mean": -0.789, "standard_error": 0.092, "cells": 127, "mean_from_the_stack_with_no_layer": -0.521}, "r2SCAN": {"vacuum_step_hafnia_less_silica_eV": -0.416, "slab_gap_eV": 4.24, "highest_filled_state_shares": {"O": 0.96, "Si": 0.01, "Hf": 0.02, "Dy": 0.01, "Rb": 0.0}, "lowest_empty_state_shares": {"O": 0.47, "Si": 0.03, "Hf": 0.47, "Dy": 0.02, "Rb": 0.01}, "threshold_shift_V": -1.108, "largest_force_left_eV_per_angstrom": 0.106, "dopants": {"Dy": {"effective_coordination_number": 5.6, "oxygen_bond_angstrom": 2.27, "share_of_its_oxygens_on_Si": 0.31, "share_of_its_oxygens_on_Hf": 0.69}, "Rb": {"effective_coordination_number": 5.7, "oxygen_bond_angstrom": 2.839, "share_of_its_oxygens_on_Si": 0.77, "share_of_its_oxygens_on_Hf": 0.23}}, "Si_O_Si_bridges": 44, "oxygens_on_one_Si": 8, "O_O_bonds": 0}, "structure_from_the_learned_potentials": {"cell_angstrom": [10.5, 10.5, 29.0], "elements": "O Si Si O O O Si O O O O Si O Si Si O Si Si O O O Si Si O O O O O O O O O Si O O O Si Si O O O Si O O O O Si O Si O Si O O O O Si O O Si Si O O Si Si O O Si O Si O O O Hf O O Hf O O Hf O O O Hf Hf Hf O O Hf O O Hf O O Hf O O O Hf O O O O O O Hf Hf O O O O O O O O O O O Hf Hf O O O O O O Hf Hf O O Hf O O Hf Hf Hf O O O O Hf O Hf Hf Hf O O O Dy Rb Rb Dy O O O Dy O O Dy O Dy Dy O", "tags": "110111100111101011111011101101111001010000000011000001100111110010010000122122112221122122111222111111122111211212221221112122122211222221111221111111111111111111", "positions_angstrom": [[1.886, 2.777, 9.398], [1.684, 7.985, 9.367], [0.545, 3.571, 8.84], [9.719, 1.656, 10.178], [10.336, 4.088, 10.189], [8.43, 3.259, 11.966], [4.472, 2.992, 12.931], [4.433, 6.752, 5.253], [5.133, 9.379, 5.749], [5.358, 10.419, 10.83], [4.872, 5.554, 9.49], [9.734, 6.859, 11.013], [6.416, 9.799, 15.771], [8.955, 9.348, 6.89], [4.879, 10.382, 12.442], [5.259, 4.156, 5.309], [9.502, 9.658, 11.958], [6.492, 8.681, 14.625], [2.546, 9.007, 10.243], [5.922, 3.494, 12.421], [10.116, 5.824, 12.146], [8.358, 6.497, 8.143], [2.177, 9.955, 11.499], [7.321, 5.695, 12.308], [3.424, 3.225, 11.676], [4.256, 7.725, 7.69], [8.705, 6.545, 9.743], [9.106, 8.041, 12.072], [6.817, 6.023, 8.067], [4.681, 1.35, 13.089], [8.845, 0.204, 12.922], [5.911, 9.389, 13.201], [5.629, 0.821, 9.442], [9.848, 2.943, 7.866], [9.446, 10.3, 8.104], [3.382, 9.659, 12.58], [4.066, 5.213, 5.687], [3.048, 2.281, 10.401], [5.896, 3.523, 7.719], [5.955, 1.586, 5.794], [10.474, 4.151, 5.576], [6.244, 3.152, 6.173], [1.408, 8.662, 7.926], [2.59, 8.597, 5.686], [10.284, 9.016, 5.964], [8.441, 7.936, 7.463], [7.143, 4.241, 11.688], [8.858, 9.774, 10.461], [6.064, 0.06, 6.407], [7.864, 3.404, 5.987], [1.165, 8.214, 6.393], [2.559, 4.74, 5.239], [1.379, 4.453, 7.742], [7.254, 1.095, 9.392], [0.263, 2.536, 12.533], [1.242, 4.994, 6.191], [0.971, 6.608, 6.222], [2.511, 6.599, 9.257], [9.881, 2.906, 11.268], [8.804, 0.532, 9.461], [4.477, 1.972, 9.614], [6.952, 4.186, 10.05], [9.262, 3.897, 6.651], [3.867, 6.323, 8.48], [2.42, 0.942, 11.016], [5.434, 0.229, 7.907], [4.122, 8.143, 6.092], [0.384, 7.615, 10.185], [6.134, 4.733, 8.78], [9.126, 5.378, 7.293], [7.634, 10.082, 6.25], [3.843, 5.244, 7.286], [7.127, 2.078, 18.159], [5.455, 7.544, 21.944], [5.454, 10.267, 21.75], [0.136, 7.398, 18.428], [8.954, 7.543, 21.942], [7.206, 5.057, 23.705], [8.384, 10.186, 16.266], [1.733, 8.52, 17.92], [8.957, 10.267, 21.751], [0.204, 2.617, 23.755], [8.954, 3.764, 23.332], [8.929, 4.669, 19.713], [9.141, 4.606, 16.416], [3.703, 5.058, 23.706], [8.952, 2.293, 21.942], [0.251, 2.089, 18.366], [3.704, 7.866, 23.757], [7.204, 2.616, 23.761], [8.913, 10.016, 19.7], [10.014, 0.196, 15.387], [9.071, 0.701, 18.072], [8.956, 9.014, 23.334], [0.205, 7.866, 23.757], [0.205, 10.308, 23.708], [5.779, 5.959, 17.906], [1.982, 4.717, 19.608], [0.24, 3.582, 19.816], [3.5, 5.999, 16.204], [8.974, 3.329, 18.062], [5.57, 8.51, 18.118], [0.184, 0.929, 20.075], [0.203, 5.058, 23.706], [1.955, 3.764, 23.332], [7.173, 7.409, 18.499], [3.687, 6.101, 19.947], [7.179, 3.596, 19.77], [7.204, 10.306, 23.708], [1.827, 0.779, 18.037], [10.375, 5.953, 15.602], [8.956, 5.017, 21.748], [7.719, 1.657, 16.198], [1.955, 10.266, 21.751], [5.455, 5.018, 21.749], [5.455, 2.293, 21.945], [7.291, 0.915, 20.034], [5.455, 3.764, 23.332], [7.204, 6.429, 22.232], [0.127, 6.173, 20.097], [7.229, 6.138, 20.098], [7.249, 8.836, 19.954], [1.955, 2.292, 21.943], [5.547, 0.761, 18.134], [3.704, 2.617, 23.758], [3.704, 1.177, 22.234], [5.472, 4.701, 19.516], [7.205, 7.866, 23.759], [1.954, 5.018, 21.749], [1.955, 9.014, 23.333], [8.912, 5.969, 18.061], [3.636, 8.892, 19.713], [0.204, 6.428, 22.231], [5.455, 9.014, 23.334], [0.203, 1.178, 22.232], [1.954, 7.544, 21.941], [3.704, 10.308, 23.709], [3.675, 0.852, 20.092], [5.562, 3.376, 17.775], [1.943, 9.945, 19.578], [0.122, 8.846, 19.851], [7.204, 1.178, 22.234], [3.704, 6.429, 22.231], [5.404, 9.938, 19.63], [3.727, 3.633, 19.74], [1.54, 5.912, 18.009], [8.13, 8.408, 14.696], [1.777, 4.779, 16.009], [1.978, 9.555, 15.235], [6.271, 7.749, 10.84], [9.453, 1.878, 14.165], [7.689, 4.912, 15.194], [4.098, 3.761, 14.309], [5.772, 7.25, 14.796], [3.686, 7.296, 18.068], [10.46, 3.246, 15.786], [0.68, 9.71, 12.071], [8.782, 6.46, 13.792], [1.891, 3.382, 17.826], [5.411, 5.259, 15.554], [3.739, 2.055, 18.27], [8.832, 8.603, 17.831]]}, "structure_after_r2SCAN": {"cell_angstrom": [10.5, 10.5, 29.0], "elements": "O Si Si O O O Si O O O O Si O Si Si O Si Si O O O Si Si O O O O O O O O O Si O O O Si Si O O O Si O O O O Si O Si O Si O O O O Si O O Si Si O O Si Si O O Si O Si O O O Hf O O Hf O O Hf O O O Hf Hf Hf O O Hf O O Hf O O Hf O O O Hf O O O O O O Hf Hf O O O O O O O O O O O Hf Hf O O O O O O Hf Hf O O Hf O O Hf Hf Hf O O O O Hf O Hf Hf Hf O O O Dy Rb Rb Dy O O O Dy O O Dy O Dy Dy O", "tags": "110111100111101011111011101101111001010000000011000001100111110010010000122122112221122122111222111111122111211212221221112122122211222221111221111111111111111111", "positions_angstrom": [[1.88, 2.782, 9.393], [1.681, 7.962, 9.35], [0.545, 3.571, 8.84], [9.705, 1.642, 10.155], [10.293, 4.086, 10.159], [8.357, 3.196, 11.918], [4.439, 2.889, 12.916], [4.433, 6.752, 5.253], [5.133, 9.379, 5.749], [5.34, 10.346, 10.759], [4.874, 5.558, 9.486], [9.74, 6.822, 10.97], [6.424, 9.572, 15.603], [8.955, 9.348, 6.89], [4.889, 10.283, 12.367], [5.259, 4.156, 5.309], [9.46, 9.615, 11.909], [6.564, 8.494, 14.444], [2.529, 8.979, 10.238], [5.848, 3.616, 12.542], [10.132, 5.776, 12.079], [8.358, 6.497, 8.143], [2.143, 9.941, 11.472], [7.34, 5.694, 12.135], [3.415, 3.167, 11.665], [4.256, 7.725, 7.69], [8.704, 6.506, 9.722], [9.11, 7.996, 11.999], [6.817, 6.023, 8.067], [4.799, 1.274, 12.986], [8.712, 0.167, 12.804], [5.868, 9.202, 13.071], [5.624, 0.806, 9.431], [9.848, 2.943, 7.866], [9.446, 10.3, 8.104], [3.359, 9.657, 12.54], [4.066, 5.213, 5.687], [3.034, 2.252, 10.378], [5.896, 3.523, 7.719], [5.955, 1.586, 5.794], [10.474, 4.151, 5.576], [6.244, 3.152, 6.173], [1.408, 8.662, 7.926], [2.59, 8.597, 5.686], [10.284, 9.016, 5.964], [8.441, 7.936, 7.463], [7.089, 4.206, 11.668], [8.84, 9.731, 10.403], [6.064, 0.06, 6.407], [7.864, 3.404, 5.987], [1.165, 8.214, 6.393], [2.559, 4.74, 5.239], [1.379, 4.453, 7.742], [7.244, 1.086, 9.39], [0.235, 2.553, 12.475], [1.242, 4.994, 6.191], [0.971, 6.608, 6.222], [2.505, 6.578, 9.245], [9.834, 2.906, 11.229], [8.79, 0.518, 9.449], [4.473, 1.952, 9.612], [6.873, 4.085, 10.042], [9.262, 3.897, 6.651], [3.867, 6.323, 8.48], [2.382, 0.916, 10.962], [5.434, 0.229, 7.907], [4.122, 8.143, 6.092], [0.367, 7.586, 10.127], [6.134, 4.733, 8.78], [9.126, 5.378, 7.293], [7.634, 10.082, 6.25], [3.843, 5.244, 7.286], [7.136, 1.913, 17.784], [5.454, 7.361, 21.52], [5.452, 10.084, 21.326], [0.161, 7.237, 18.051], [8.953, 7.36, 21.518], [7.205, 4.874, 23.281], [8.446, 10.029, 15.925], [1.734, 8.381, 17.522], [8.956, 10.084, 21.327], [0.203, 2.434, 23.331], [8.953, 3.582, 22.908], [8.921, 4.496, 19.319], [9.246, 4.454, 16.125], [3.702, 4.875, 23.282], [8.951, 2.11, 21.518], [0.282, 1.975, 17.833], [3.702, 7.683, 23.333], [7.203, 2.433, 23.337], [8.944, 9.87, 19.293], [10.087, 0.118, 15.109], [9.055, 0.572, 17.685], [8.955, 8.831, 22.91], [0.204, 7.683, 23.333], [0.204, 10.125, 23.284], [5.806, 5.796, 17.516], [2.016, 4.541, 19.188], [0.262, 3.427, 19.313], [3.588, 5.895, 15.808], [8.911, 3.165, 17.707], [5.535, 8.32, 17.77], [0.196, 0.762, 19.629], [0.202, 4.875, 23.282], [1.954, 3.581, 22.908], [7.177, 7.277, 18.104], [3.7, 5.925, 19.538], [7.148, 3.422, 19.389], [7.203, 10.124, 23.284], [1.849, 0.646, 17.589], [10.451, 5.741, 15.228], [8.955, 4.834, 21.324], [7.733, 1.485, 15.782], [1.954, 10.084, 21.327], [5.454, 4.835, 21.325], [5.454, 2.11, 21.521], [7.3, 0.752, 19.625], [5.454, 3.581, 22.908], [7.203, 6.246, 21.808], [0.133, 5.987, 19.683], [7.235, 5.974, 19.68], [7.265, 8.684, 19.538], [1.954, 2.109, 21.519], [5.56, 0.604, 17.74], [3.703, 2.434, 23.334], [3.703, 0.994, 21.81], [5.48, 4.54, 19.131], [7.204, 7.683, 23.335], [1.952, 4.835, 21.325], [1.954, 8.831, 22.909], [8.931, 5.823, 17.67], [3.608, 8.735, 19.329], [0.202, 6.245, 21.807], [5.454, 8.831, 22.91], [0.202, 0.995, 21.808], [1.953, 7.361, 21.517], [3.703, 10.125, 23.285], [3.666, 0.688, 19.659], [5.588, 3.244, 17.304], [1.931, 9.817, 19.162], [0.135, 8.671, 19.464], [7.202, 0.995, 21.81], [3.703, 6.246, 21.807], [5.387, 9.769, 19.226], [3.768, 3.448, 19.342], [1.589, 5.769, 17.606], [8.23, 8.388, 14.458], [1.926, 4.6, 15.598], [2.025, 9.613, 15.062], [6.328, 7.749, 10.692], [9.345, 1.831, 14.042], [7.809, 4.606, 14.888], [3.909, 3.503, 14.318], [6.111, 6.961, 14.592], [3.66, 7.142, 17.693], [10.542, 2.967, 15.716], [0.638, 9.71, 12.028], [8.743, 6.373, 13.682], [2.009, 3.261, 17.419], [5.491, 4.973, 15.402], [3.765, 1.9, 17.841], [8.872, 8.44, 17.445]]}, "notes_on_the_results": {"known_limit": "Where our DFT code holds a lanthanide's 4f shell in the core, it uses pslibrary's PAW files with an added f projector. That projector was set by agreement with VASP, so a repeat in VASP isn't wholly independent. "}, "run_times": ["melt and quench of 2 cells with the learned potential PET-MAD, 64 runs (162 atoms): 2,013 to 7,165 s each on 4 vCPUs (AMD EPYC, Intel Xeon).", "r²SCAN relaxation in our DFT code, 127 runs (162 atoms): 134 to 1,082 s each on 16 vCPUs (AMD EPYC, Intel Xeon).", "HSE06 single point in our DFT code, 4 runs (162 atoms): 441 to 840 s each on 16 vCPUs (AMD EPYC, Intel Xeon)."]}